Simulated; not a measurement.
{"formula": "ZnInGaSe2S2", "space_group": "P1", "property": "Seebeck coefficient against doping and temperature", "of": {"carriers": "electrons"}, "method": {"name": "Boltzmann equation at a constant relaxation time, on r²SCAN's bands with spin–orbit coupling", "program": "The DFT code and BoltzTraP2 26.3.1", "known_error": "In our only tests with gaps over 1 eV in r²SCAN, on three oxides and TiCoSb, whose gaps reach 2.2 eV, it fell short of all 14 measured coefficients, typically by a third."}, "notes": ["BoltzTraP2 interpolated the bands from 412 k-points that symmetry leaves distinct, and misses further points near the edges by about 1 meV.", "Each mass is that of one parabolic band with as many electrons and the same conductivity or Seebeck coefficient.", "The values without an axis are for grains of all orientations side by side. In so low a symmetry the axes are the conductivity's principal ones, which are found anew at each doping and temperature.", "While one sign of carrier conducts, the coefficient depends on how the relaxation time changes with energy, and not on its length. The second set of values has scattering in proportion to the density of states, which in doped crystals missed measurements by more, nearly always falling short, and sometimes had the wrong sign.", "Doping only moves the Fermi level in the static crystal's bands, which is crude at 10²¹ per cm³. Phonon drag and polarons are left out, and whether the crystal can be so doped or so heated isn't calculated.", "The remaining notes are on the crystal's structure and ground state.", "The gap in r²SCAN is typically 20 to 30% too narrow, by our tests."], "caution": "Some of these results are doubtful; see the notes after them.", "values": {"net_doping_per_cm3": [1e+18, 1e+19, 1e+20, 1e+21], "seebeck_coefficient_microvolt_per_K": {"300 K": [-290, -119, -32, null], "600 K": [-381, -194, -64, null], "900 K": [-439, -247, -98, null]}, "seebeck_coefficient_with_scattering_by_density_of_states_microvolt_per_K": {"300 K": [-240, -80, -10, null], "600 K": [-326, -142, -23, null], "900 K": [-377, -187, -39, null]}, "seebeck_coefficient_by_axis_microvolt_per_K": {"best conducting": {"300 K": [-290, -119, -32, null], "600 K": [-382, -194, -64, null], "900 K": [-439, -247, -99, null]}, "second": {"300 K": [-290, -119, -32, null], "600 K": [-381, -194, -64, null], "900 K": [-439, -247, -98, null]}, "third": {"300 K": [-290, -118, -32, null], "600 K": [-381, -194, -64, null], "900 K": [-438, -246, -96, null]}}, "conductivity_over_relaxation_time_1e18_per_ohm_m_s": {"300 K": [0.13, 1.3, 9.8, null], "600 K": [0.12, 1.2, 9.5, null], "900 K": [0.11, 1.1, 9.1, null]}, "conductivity_over_relaxation_time_by_axis_1e18_per_ohm_m_s": {"best conducting": {"300 K": [0.15, 1.4, 11, null], "600 K": [0.14, 1.3, 11, null], "900 K": [0.13, 1.2, 10, null]}, "second": {"300 K": [0.14, 1.3, 10, null], "600 K": [0.13, 1.3, 10, null], "900 K": [0.12, 1.2, 9.7, null]}, "third": {"300 K": [0.11, 1.0, 8.0, null], "600 K": [0.1, 0.98, 7.8, null], "900 K": [0.093, 0.91, 7.4, null]}}, "fermi_level_above_the_conduction_band_bottom_eV": {"300 K": [-0.02, 0.07, 0.32, null], "600 K": [-0.1, 0.04, 0.31, null], "900 K": [-0.2, -0.01, 0.29, null]}, "conductivity_mass_in_electron_masses": {"300 K": [0.21, 0.22, 0.29, null], "600 K": [0.23, 0.24, 0.3, null], "900 K": [0.25, 0.25, 0.31, null]}, "seebeck_mass_in_electron_masses": {"300 K": [0.2, 0.21, 0.23, null], "600 K": [0.21, 0.21, 0.24, null], "900 K": [0.22, 0.22, 0.25, null]}, "highest_power_factor_over_relaxation_time_1e10_W_per_m_K2_s": {"300 K": 1.8, "600 K": 4.9, "900 K": 10}, "doping_at_that_power_factor_per_cm3": {"300 K": 8e+18, "600 K": 2e+19, "900 K": 3e+20}, "seebeck_coefficient_at_that_power_factor_microvolt_per_K": {"300 K": -133, "600 K": -136, "900 K": -73}, "with_a_coefficient_of_at_least_100_microvolt_per_K": {"highest_power_factor_over_relaxation_time_1e10_W_per_m_K2_s": {"900 K": 8.9}, "doping_at_that_power_factor_per_cm3": {"900 K": 5e+19}, "seebeck_coefficient_at_that_power_factor_microvolt_per_K": {"900 K": -131}}, "gap_of_these_bands_eV": 1.97}, "structure": {"cell": {"a": 5.618, "b": 5.656, "c": 6.658, "alpha": 114.23, "beta": 114.97, "gamma": 89.98}, "sites": [["Zn", "1a", 0, 0, 0], ["In", "1a", 0.5018, 0.4853, 0.0034], ["Ga", "1a", 0.7405, 0.2395, 0.5017], ["Se", "1a", 0.105, 0.6187, 0.7214], ["Se", "1a", 0.908, 0.8835, 0.2814], ["S", "1a", 0.3744, 0.3546, 0.2646], ["S", "1a", 0.631, 0.1053, 0.7386]], "relaxed_in": "r²SCAN", "starting_structure": "a calculated one from the Open Quantum Materials Database"}, "ground_state": {"method": "r²SCAN", "program": "dft", "energy_above_hull_meV_per_atom": 18, "magnetic_order": "none"}, "notes_on_the_results": {"notes": ["The bands have a gap of 1.97 eV, against a gap of 2.03 eV without spin–orbit coupling.", "Within 0.3 eV of their bottom, the conduction bands have minima at Γ (one valley).", "A null Seebeck coefficient at one doping is where the Fermi level would lie over 0.5 eV beyond the gap, which wasn't calculated.", "The highest power factor is sought among the dopings of 10¹⁷ to 10²¹ per cm³ that give the coefficient the carriers' own sign, and leave the Fermi level within 0.5 eV of the gap. At 900 K it is still rising at one of those limits. At 900 K its coefficient is under 100 μV/K in size, so the carriers' own conduction of heat would leave a poor thermoelectric."]}, "run_times": {"this_property": ["r²SCAN+SOC single point with band energies, 3 runs (7 atoms, 4×4×4 k-mesh): from 24 s (bands at 65 k-points) to 52 s (bands at 234 k-points) on 16 vCPUs (Intel Xeon), summing to 2.0 min.", "BoltzTraP2, band interpolation and Boltzmann transport (7 atoms, 10 bands, 412 irreducible k-points): 11 s on 4 vCPUs (AMD EPYC).", "BoltzTraP2, band interpolation and search for valleys (7 atoms, 10 bands, 412 irreducible k-points): 8 s on 4 vCPUs (AMD EPYC).", "Together these used 34 vCPU-minutes."]}}